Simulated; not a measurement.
{"formula": "Cu2HgSiS4", "space_group": "Pmn2_1", "property": "core-level shift in X-ray photoemission", "of": {"line": "S 2p", "reference": "2H-TaS₂, in space group 194"}, "method": {"name": "r²SCAN without spin–orbit coupling, with a core electron taken out of one atom in a supercell of 32 atoms, and the valence electrons relaxed (ΔSCF). Our own script subtracts the reference crystal's result", "program": "VASP 6.6.1, with our DFT code and pydefect 0.10.1 for a charged supercell's images", "known_error": "In our tests on 31 lines of mostly covalent crystals with a gap and no oxygen or halogen, it missed the measured shifts by 0.3 eV on average, usually too high, and by about 0.9 in diamond, AlN and ZnS, while in ionic oxides most shifts were about 1 eV too high."}, "notes": ["The hole leaves the supercell charged. The screening part includes a correction of +0.30 eV for its periodic images, with the electrons' permittivity of 7.6 to 8.5 that our DFT code gives in r²SCAN.", "Counted from the valence band's top, as the known error's measurements of such crystals are too, a shift tells as much of that top as of the atom's charge. Counted from the Fermi level, as most spectra are, the line would lie higher by up to that top's real distance from the conduction band. The top is r²SCAN's, whose error differs between kinds of state, so a small shift between two crystals with unlike tops may be the functional's.", "The sites of S are numbered as the structure lists them, and a value without a site is the mean over its atoms.", "A positive shift is a higher binding energy than the reference's. The initial-state part is from the level's depth in the ground state, and the screening part is positive where the hole is screened less well than in the reference. Satellites, vibrations and surfaces are left out.", "The level's depth is from the crystal's own cell, and the screening part from two runs of the supercell with the same settings, with the hole and without. There the hole's atom is a species of its own, and the others may have softer PAW files.", "The reference was calculated at its measured structure.", "The remaining notes are on the crystal's structure and ground state.", "r²SCAN puts Cu's and Ag's filled d levels too high, so such a compound's gap is typically 0.6 to 1.1 eV too narrow, and can close."], "values": {"binding_energy_from_the_valence_band_top_eV": 162.25, "binding_energy_shift_eV": 1.44, "initial_state_part_eV": 0.95, "screening_part_eV": 0.49, "binding_energy_from_the_valence_band_top_by_site_eV": {"S1": 162.32, "S2": 162.18, "S3": 162.25}, "binding_energy_shift_by_site_eV": {"S1": 1.51, "S2": 1.37, "S3": 1.44}, "initial_state_part_by_site_eV": {"S1": 1.03, "S2": 0.87, "S3": 0.95}, "screening_part_by_site_eV": {"S1": 0.48, "S2": 0.5, "S3": 0.49}, "counted_from": "the valence band's top", "reference_counted_from": "the Fermi level"}, "structure": {"cell": {"a": 7.611, "b": 6.447, "c": 6.267}, "sites": [["Cu", "4b", 0.2489, 0.1734, 0], ["Hg", "2a", 0, 0.3479, 0.4949], ["Si", "2a", 0, 0.6812, 0.0056], ["S", "2a", 0, 0.3575, 0.0894], ["S", "2a", 0, 0.7117, 0.6648], ["S", "4b", 0.2228, 0.8407, 0.1362]], "relaxed_in": "r²SCAN", "starting_structure": "a calculated one from the Materials Project"}, "ground_state": {"method": "r²SCAN", "program": "our DFT code", "energy_above_hull_meV_per_atom": 0, "magnetic_order": "none"}, "run_times": {"this_property": ["Our DFT code, r²SCAN DFPT permittivity and Born charges with their ground state (16 atoms, 120 k-points, 1,440-point k-mesh for the field's response in a reduced basis): 5.5 min on 16 vCPUs (AMD EPYC).", "pydefect, image-charge correction: 2 s on 4 vCPUs (Intel Xeon).", "Its runs, timed or not, include those on its reference."]}}